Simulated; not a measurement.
{"formula": "Ca5Ga4Al", "space_group": "P4/mmm", "property": "electric field gradients and quadrupole couplings", "method": {"name": "r²SCAN", "program": "dft", "known_error": "In our tests on 74 crystals, 83 quadrupole couplings of various elements lay typically 10% from the measured ones, and within 25% four times in five, though small ones can be far off."}, "notes": ["The gradients are for atoms at rest. Vzz is the tensor's principal value of largest size. A coupling is the size of eQVzz/h, for the isotope's tabulated quadrupole moment Q (Stone, IAEA, INDC(NDS)-0833, 2021). A site's number counts its element's sites in the structure's order."], "caution": "Some of these results are doubtful; see the notes after them.", "values": {"sites": {"Ca1": {"Vzz_1e21_V_per_m2": 0.08, "asymmetry": 0.0, "isotope": "43Ca", "quadrupole_coupling_size_MHz": 0.081, "highest_NQR_line_MHz": 0.017}, "Ca2": {"Vzz_1e21_V_per_m2": -0.02}, "Ca3": {"Vzz_1e21_V_per_m2": 0.02}, "Ga1": {"Vzz_1e21_V_per_m2": null}, "Ga2": {"Vzz_1e21_V_per_m2": null}, "Al": {"Vzz_1e21_V_per_m2": 0.01}}}, "structure": {"cell": {"a": 3.655, "c": 18.341}, "sites": [["Ca", "1a", 0, 0, 0], ["Ca", "2g", 0, 0, 0.1984], ["Ca", "2g", 0, 0, 0.3958], ["Ga", "2h", 0.5, 0.5, 0.0988], ["Ga", "2h", 0.5, 0.5, 0.2986], ["Al", "1d", 0.5, 0.5, 0.5]], "relaxed_in": "r²SCAN", "starting_structure": "a calculated one from the Alexandria database"}, "ground_state": {"method": "r²SCAN", "program": "dft", "energy_above_hull_meV_per_atom": 74, "magnetic_order": "none"}, "notes_on_the_results": {"notes": ["In 10²¹ V/m², Vzz comes out as +0.08 (asymmetry 0.00) at Ga1 and −0.21 (asymmetry 0.00) at Ga2. That isn't given as a value, since it changes much with the k-points.", "At Al, a coarser mesh of k-points changes the gradient by 271%.", "By Löwdin's projections, Al's p orbital along the axis of Vzz holds 0.76 electrons, and the two across it 0.77 each on average. These counts move charge from anions to cations, so they compare only between sites with like neighbours, and to about 0.03 electron. In our tests an imbalance of under 0.2 electron followed the gradient poorly.", "At Ca1, Ca2 and Ca3, a coarser mesh of k-points may change the gradient by up to a quarter, or by 0.04 × 10²¹ V/m² where it is small.", "At Ca2 the asymmetry comes out as 0.00, and 43Ca's coupling and highest NQR line as 0.016 and 0.003 MHz. Only Vzz is given as a value, and it shows only that the gradient is near zero, since in a metal so small a one may be mostly the k-mesh's noise.", "At Ca3 the asymmetry comes out as 0.00, and 43Ca's coupling and highest NQR line as 0.02 and 0.004 MHz. Only Vzz is given as a value, and it shows only that the gradient is near zero, since in a metal so small a one may be mostly the k-mesh's noise.", "At Al the asymmetry comes out as 0.00, with Vzz along c, and 27Al's coupling and highest NQR line as 0.022 and 0.006 MHz. Only Vzz is given as a value, and it shows only that the gradient is near zero, since in a metal so small a one may be mostly the k-mesh's noise."]}, "run_times": {"this_property": ["r²SCAN single point with electric field gradients, 2 runs (10 atoms): 11 s (864 k-points) and 12 s (1,536 k-points) on 16 vCPUs (AMD EPYC).", "r²SCAN single point (10 atoms, 392 k-points): 25 s on 4 vCPUs (AMD EPYC).", "Together these used 7.8 vCPU-minutes."]}}